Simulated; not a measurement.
{"formula": "MnZrTe3", "space_group": "P2_1/m", "property": "magnetic ordering temperature, exchange couplings and magnons", "method": {"name": "r²SCAN+rVV10 fit to collinear orders' energies, with a classical Monte Carlo", "program": "The DFT code and UppASD 6.0.2", "known_error": "On insulators in our tests, it came within a quarter of the measured ordering temperature for 8 of 17, and was mostly too high."}, "notes": ["The couplings are from the energies of collinear orders, with the relaxed crystal held. 12 runs were made, in cells of up to 20 atoms. The k-meshes have 36 to 72 points.", "The Curie–Weiss temperature is much rougher than an ordering temperature, and can have the wrong sign where couplings compete.", "With the same couplings, quantum spins S would have mean-field and Curie–Weiss temperatures (S + 1)/S times as large as these classical ones.", "For Cr, Mn, Fe and Ni, r²SCAN's couplings are about 1.2 to 2.2 times too strong (judging by Alaei et al., arXiv:2504.15764). Classical spins order too low, which partly hides that in the temperature.", "The values leave out spin–orbit coupling.", "The remaining notes are on the crystal's structure and ground state.", "The ground state's band edges weren't searched for again with spin–orbit coupling, so its gap with that may be too wide. The ground state's two gaps alone don't show whether spin–orbit coupling has inverted the bands.", "r²SCAN+rVV10 can choose the wrong magnetic order, or give one to a crystal that really has none."], "caution": "Some of these results are doubtful; see the notes after them.", "structure": {"cell": {"a": 8.147, "b": 4.012, "c": 8.221, "beta": 96.16}, "sites": [["Mn", "2e", 0.1325, 0.25, 0.1629], ["Zr", "2e", 0.6196, 0.25, 0.2661], ["Te", "2e", 0.1133, 0.25, 0.8137], ["Te", "2e", 0.3201, 0.25, 0.4683], ["Te", "2e", 0.6234, 0.25, 0.8926]], "relaxed_in": "r²SCAN+rVV10", "starting_structure": "a calculated one from the Alexandria database"}, "values": {"neel_temperature_K": null}, "ground_state": {"method": "r²SCAN+rVV10", "program": "dft", "energy_above_hull_meV_per_atom": 86, "magnetic_order": "antiferromagnetic"}, "notes_on_the_results": {"notes": ["The fit is too poor for any of the figures below to be given as a value. Such a misfit comes from couplings of more than two spins, from orbitals that are filled differently in different orders, or from longer couplings than could be fitted.", "They are fitted to E = −Σ J e·e over pairs of unit vectors, so a positive J favours parallel spins. There are 4 couplings, out to 7.1 Å, which take in those of longer bonds. Of the couplings, 3 are too small to tell from none, and taken as none. The fit has no separate term for one bond within that reach, at 6.84 Å, so its coupling is either missing or taken in by others. The fit misses the energies by 3.4 meV per spin, where those energies span 26 meV per spin. The spins are Mn 5.0 μB, by the orders' net moments.", "The chief couplings in meV, each with the first atom's number of such neighbours and how their spins lie: Mn–Mn −9.9 (2 at 3.82 Å, opposed).", "All of one atom's couplings add up to: Mn +19.8 meV. In such a sum each counts as positive where it favours this order. In the model, parallel spins lie 20 meV per spin above this order, with the structure held.", "In the model this order is stable against every small turn, so no spiral, canting or other order lies lower.", "In a classical Monte Carlo (UppASD) it orders at 2.1 K, against 77 K in mean field. Its couplings of over a twentieth of the strongest join the spins only into chains. The Monte Carlo's figure then rests on what little holds the order together, and on the shape of the sample that was simulated, so it isn't given as a value. Whether and where the real crystal orders would also depend on quantum fluctuations and on the anisotropy, which is left out. The Curie–Weiss temperature is −77 K for these classical spins.", "Magnons, by UppASD's linear spin-wave theory without anisotropy: their band is 8.0 meV wide, and long waves travel at 2.4 km/s in the fastest direction. The long waves' speed in the slowest direction couldn't be settled.", "The remaining notes are on the crystal's structure and ground state.", "Calculated moments can open a gap as narrow as this crystal's in one that is really a metal, as r²SCAN's do in TaSe₂, though a real gap may also be wider."]}, "run_times": {"this_property": ["r²SCAN+rVV10 single point, 12 runs (spin-polarised): from 8 s (10 atoms, 72 k-points) to 24 s (20 atoms, 40 k-points) on 16 vCPUs (AMD EPYC), summing to 3.2 min.", "UppASD, classical Heisenberg Monte Carlo temperature scan with the model's ground state and spin waves (4 spins and 4 couplings per cell, supercells of some thousands of spins): 34 s on 16 vCPUs (AMD EPYC).", "Together these used 61 vCPU-minutes."]}}